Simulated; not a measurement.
{"formula": "BaPtPuO6", "space_group": "P-31c", "property": "electric field gradients and quadrupole couplings", "method": {"name": "r²SCAN", "program": "dft", "known_error": "In our tests on 74 crystals, none a known magnet or with a U, 83 quadrupole couplings lay typically 10% from the measured ones, but small ones can be far off, and in four salts with nearly degenerate d orbitals Fe's Mössbauer splittings were mostly 1.6 to 3 times too large."}, "notes": ["The gradients are for atoms at rest. Vzz is the tensor's principal value of largest size. A coupling is the size of eQVzz/h, for the isotope's tabulated quadrupole moment Q (Stone, IAEA, INDC(NDS)-0833, 2021).", "Spin–orbit coupling is left out, which can move the gradients at and beside Pt and Pu. In our tests it moved some heavy elements' by next to nothing, and Bi's in Bi₂Se₃ by over half.", "The remaining notes are on the crystal's structure and ground state.", "A partly filled 5f shell has several states in r²SCAN, and a calculation can end in one that is up to 0.1 eV per atom above the lowest, with another gap and another ranking of the magnetic orders.", "r²SCAN puts the filled 5f levels of plutonium too high and the empty ones too low, so the real gap may be much wider than r²SCAN's, as it was by 1.5 to 2 eV in our tests of three dioxides.", "r²SCAN can choose the wrong magnetic order, or give one to a crystal that really has none."], "caution": "The crystal's structure or ground state is in some doubt; see the notes after the results.", "structure": {"cell": {"a": 5.338, "c": 11.898}, "sites": [["Ba", "2b", 0, 0, 0], ["Pt", "2c", "1/3", "2/3", 0.25], ["Pu", "2d", "2/3", "1/3", 0.25], ["O", "12i", 0.0091, 0.3676, 0.1546]], "relaxed_in": "r²SCAN", "starting_structure": "a calculated one from the Alexandria database"}, "values": {"sites": {"Ba": {"Vzz_1e21_V_per_m2": -16.3, "asymmetry": 0.12, "isotope": "137Ba", "quadrupole_coupling_size_MHz": 93.1, "highest_NQR_line_MHz": 46.7}, "Pt": {"Vzz_1e21_V_per_m2": null}, "Pu": {"Vzz_1e21_V_per_m2": null}, "O": {"Vzz_1e21_V_per_m2": 10.8, "asymmetry": 0.58, "Vzz_axis": "towards a neighbouring Pt", "isotope": "17O", "quadrupole_coupling_size_MHz": 6.67, "highest_NQR_line_MHz": 1.89}}}, "ground_state": {"method": "r²SCAN", "program": "dft", "energy_above_hull_meV_per_atom": 86, "magnetic_order": "ferromagnetic", "kind_of_order_is_decided_in_this_method": false}, "notes_on_the_results": {"notes": ["In 10²¹ V/m², Vzz comes out as −3.19 (asymmetry 0.56) at Pt. That isn't given as a value, since it's what is left of large parts that cancel, on which our codes have disagreed.", "In 10²¹ V/m², Vzz comes out as +15.7 (asymmetry 0.51) at Pu. That isn't given as a value, since the f shell may be partly filled, and this calculation can't be relied on for which of its orbitals are filled.", "By Löwdin's projections, O's p orbital along the axis of Vzz holds 1.44 electrons, and the two across it 1.67 each on average. These counts move charge from anions to cations, so they compare only between sites with like neighbours, and to about 0.03 electron. In our tests such counts followed large changes of a gradient, but not always those of about 10%.", "The gradients are those of the magnetic state, whose order, uneven filling of the orbitals or slight distortion can give a site a gradient or an asymmetry that the structure's symmetry forbids. Where it makes a site's atoms differ, the largest is given. Vzz runs from +9.9 to +10.8 at O. An NQR line leaves out the hyperfine field of that order, which would split it.", "The remaining notes are on the crystal's structure and ground state.", "The ground state's moments on plutonium are the spins alone, without the orbital moments that spin–orbit coupling brings. The real moments on plutonium, and their order, may be quite different, or they may vanish.", "The magnetic order is undecided, since the lowest states are too close to rank with confidence.", "The gap depends on the order: in r²SCAN and on the same k-points, another state, with opposed spins and no net moment, has a gap that is 0.06 eV wider.", "A distortion to a lower symmetry strains the crystal by up to 0.4% and shifts atoms by up to 0.04 Å, which is averaged out in the structure that is given."]}, "run_times": {"this_property": ["r²SCAN single point with electric field gradients (18 atoms, 147 k-points, spin-polarised): 52 s on 16 vCPUs (Intel Xeon).", "r²SCAN single point (18 atoms, 147 k-points, spin-polarised): 44 s on 16 vCPUs (Intel Xeon).", "Together these used 26 vCPU-minutes."]}}